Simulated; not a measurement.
{"formula": "CuNb3O8", "space_group": "P2_1/c", "property": "point defect", "of": {"defect": "interstitial H"}, "method": {"name": "DD-RSH-CAM supercell at one k-point, with the atoms held where r²SCAN left them after a search in PBEsol, and corrected for its size", "program": "VASP 6.6.1, with our DFT code for the band gap and the permittivities, our DFT code for the step to the valence-band top, and pydefect 0.10.1 for the correction", "known_error": "This sort of defect wasn't checked systematically, but donors' levels deeper than 0.1 eV were 0.4 eV from measured ones on average, and anion vacancies' 0.2 eV. Any check of this hybrid's levels against measurement, here or in the notes, used r²SCAN's step from the supercell's highest filled level to the valence-band top. None was repeated with the hybrid's own step, which is used here. That step is calculated in our DFT code, and is taken to be the same in VASP."}, "notes": ["Charges from +1 to −3 were calculated, in a supercell of 96 atoms whose images lie 9.1 Å apart. There, at one mean-value k-point, away from Γ, VASP relaxed 18 defect structures with PBEsol, and then, with r²SCAN, the best at each charge that the defect held. A relaxation stops, often at its first step in the second functional, once it is predicted to gain under 4 meV more in the first or 8 meV in the second, and that gain is counted. One that runs out of steps may have up to 50 meV left. The size correction (after Kumagai and Oba) uses a static permittivity of 28 to 54 by axis.", "Only its likeliest places were calculated, so a lower one may have been missed. Only the nearest neighbours are listed, so longer bonds may be left out.", "The remaining notes are on the crystal's structure and ground state.", "r²SCAN binds monovalent Cu in oxides too weakly against divalent Cu and the metal, by about 0.1 eV for each Cu atom in our test against measurement. So it makes Cu₂O unstable against CuO and Cu, though the real one is stable.", "r²SCAN puts Cu's and Ag's filled d levels too high, so such a compound's gap is typically 0.8 to 1.5 eV too narrow, and can close."], "caution": "Some of these results are doubtful; see the notes after them.", "structure": {"cell": {"a": 7.523, "b": 5.047, "c": 15.314, "beta": 107.35}, "sites": [["Cu", "4e", 0.2409, 0.244, 0.0801], ["Nb", "4e", 0.0164, 0.7448, 0.1645], ["Nb", "4e", 0.2478, 0.7494, 0.4242], ["Nb", "4e", 0.4911, 0.2378, 0.3324], ["O", "4e", 0.0032, 0.0692, 0.0987], ["O", "4e", 0.0849, 0.581, 0.7844], ["O", "4e", 0.1475, 0.0734, 0.4527], ["O", "4e", 0.2349, 0.6025, 0.1549], ["O", "4e", 0.2782, 0.0781, 0.8452], ["O", "4e", 0.3507, 0.6028, 0.5387], ["O", "4e", 0.416, 0.0724, 0.2182], ["O", "4e", 0.4585, 0.5737, 0.8995]], "relaxed_in": "r²SCAN", "starting_structure": "a calculated one from the Materials Project"}, "values": {"host_band_gap_eV": 2.54, "stable_charges": [1, 0], "further_charges_may_be_stable": true, "transition_levels": [{"charges": "+1/0", "above_valence_band_eV": 1.91, "below_conduction_band_eV": 0.63}]}, "ground_state": {"method": "r²SCAN", "program": "our DFT code", "energy_above_hull_meV_per_atom": 18, "magnetic_order": "none"}, "notes_on_the_results": {"notes": ["VASP then ran DD-RSH-CAM on three of the defect's structures and on the perfect cell, with the atoms held. Those are the states that were stable in r²SCAN or might become so, and the hybrid hasn't tested any other charge. The valence-band top is the perfect cell's highest level, moved by DD-RSH-CAM's own step from its k-point to the true top, and the gap of 2.5 eV is DD-RSH-CAM's by our DFT code. The step from the perfect cell's highest filled level to the valence-band top is −0.12 eV, by two DD-RSH-CAM runs in our DFT code on r²SCAN's structures: the perfect supercell at its one k-point, and the crystal's own cell on a k-mesh. Having only one k-point shifts that level, usually downwards through the exact exchange, and counting the step from it cancels that error. Here that level has come out above the true top, so the step is below zero. DD-RSH-CAM's share of exact exchange falls from 100% at short range to 12% at long range, which is the inverse of the crystal's electronic permittivity, and is half way between at 0.4 Å. Where a band edge is made of d levels whose shell isn't full, DD-RSH-CAM's gap can be far too wide: by 1 to 3 eV in the monoxides from MnO to NiO (Liu et al., 2020, J. Phys.: Condens. Matter 32, 015502). In our tests it is 0.7 eV too wide in TiO₂, whose shell is empty, and in LiCoO₂, whose cobalt has no moment, it is 6.5 eV where HSE06 gives 4.2. In our tests DD-RSH-CAM gives Cu₂O its measured gap, but makes those of CuCl, CuBr and CuI 0.5 to 0.8 eV too wide.", "As the Fermi level rises through the gap, the defect's charge goes from +1 to 0. (+1/0) lies 1.91 eV above the valence-band top and 0.63 eV below the conduction-band bottom. No negative state was found to be stable in the gap (but no starting structure put a second electron into the first one's distortion).", "Counting from the valence-band top, the study from r²SCAN's energies, in HSE06's gap of 1.8 eV, has (+1/0) at 1.41 eV. That puts (+1/0) 0.36 eV below HSE06's conduction-band bottom. That study's energy at a charge of 0 isn't plain r²SCAN's, whose self-interaction tends to spread a carrier. The trapped electron's energy is taken from its orbital, as calculated in the same structure without that carrier. Not all of that study's levels are settled.", "At a charge of +1, it has 1 O at 1.02 Å. At a charge of 0, with one unpaired electron and 41% of the atoms' spin on one Nb, it has 1 O at 1.00 Å.", "At a charge of 0, DD-RSH-CAM leaves a force of 0.8 eV/Å, net of any in the perfect cell, on an atom, so that state might gain up to some tenths of an eV by relaxing. With self-interaction taken out, the study in r²SCAN traps an electron 0.36 eV from the conduction-band bottom, at a charge of 0. Methods can differ by half an eV or more on such a carrier, even on one structure."]}, "run_times": {"this_property": ["Our DFT code, r²SCAN DFPT permittivity and Born charges with their ground state (48 atoms, 48 k-points, further k-points of its own for the field's response): 6.0 min on 16 vCPUs (Intel Xeon).", "Our DFT code, RPA@r²SCAN dielectric matrix at one q-point with its ground state (48 atoms, 2 k-points, 2,315 empty bands, 100 eV screening cutoff): 96 s on 16 vCPUs (AMD EPYC).", "Our DFT code, DD-RSH-CAM single point (48 atoms, 32 k-points): 5.3 min on 32 vCPUs (AMD EPYC).", "Our DFT code, DD-RSH-CAM's screened stand-in single point with band energies (48 atoms, 32 k-points, bands at 2 k-points): 11 min on 32 vCPUs (Intel Xeon).", "Our DFT code, r²SCAN single point (48 atoms, 18 k-points): 26 s on 4 vCPUs (AMD EPYC).", "Our DFT code, HSE06 single point with band energies (48 atoms, 32 k-points, bands at 2 k-points): 9.2 min on 32 vCPUs (AMD EPYC).", "Our DFT code, r²SCAN single point with band energies (48 atoms, 36 k-points, bands at 4 k-points): 18 s on 16 vCPUs (AMD EPYC).", "Our DFT code, r²SCAN DFPT Γ-point phonons, permittivity and Born charges with their ground state (48 atoms, 48 k-points, further k-points of its own for the field's response): 11 min on 16 vCPUs (AMD EPYC).", "pydefect, finite-size charge corrections, 28 runs: 2 to 7 s each on 4 vCPUs, summing to 81 s.", "Our DFT code, DD-RSH-CAM single point of the perfect supercell for the step to the valence-band top (96 atoms, 1 k-point): 49 s on 16 vCPUs (Intel Xeon).", "Our DFT code, DD-RSH-CAM single point with band edges for the step to the valence-band top (48 atoms, 40 k-points): 2.3 min on 16 vCPUs (Intel Xeon).", "Its runs, timed or not, include those on the perfect crystal, and the semilocal search for the defect's structures."]}}